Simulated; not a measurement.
{"material": "P6₃/mmc Ti₂AlN(0001) on Pm-3m FeCo(110)", "family": "joints between two conductors", "design": {"substrate": "FeCo", "film": "Ti2AlN", "fit": 1}, "method": "One abrupt interface between two stoichiometric slabs in vacuum, at 0 K, with the film strained to the substrate. Indices are on the axes of each space group's standard setting. Each crystal was relaxed beforehand in r²SCAN+rVV10 in VASP. The learned potential PET-MAD ranked its faces and endings, and with D3 chose the arrangement, and but for magnetic metals and some other magnets set the film's thinning and inner displacements and each slab's far face, which DFT holds as they are. r²SCAN+rVV10 in our DFT code (PAW, 480 eV, dipole correction) relaxed up to 6 Å on each side of the interface, and the same atoms of each slab alone, for up to three pairs of endings. The values are those of the pair with the highest work of separation less the cost of its two cuts, which is the potential's less what the bare slabs gain in DFT.", "check_against_measurements": {"summary": "The works were compared with published values for 30 pairs. The 6 pairs of solid elements, whose values rest on estimated surface energies, were 0.27 J/m² off (root mean square), but the 24 of a metal on a carbide, nitride or boride, mostly measured as liquid drops and then raised by 28% (the median by which the solid metals' calculated surface energies exceed their liquids' measured surface tensions), were 1.3 J/m² too high on average, and their differences hardly beat predicting none (1.15 against 1.26 J/m²). The work functions of 41 faces, nearly all of elements, were 0.31 eV off, and 0.11 eV too low on average. Works between other compounds, and the distance, are unchecked. About a fifth of the library was added after this comparison: most of its magnets, ordered alloys and semimetals, every crystal of over 24 atoms, and those with Pr, Nd or a noble gas.", "properties": {"work of separation": {"bar": "missed, with an error in a change of 1.18 J/m², against a bar of 0.45 and 1.44 for predicting no change", "least_change_taken_as_resolved": "1.45 J/m²"}, "contact potential": {"bar": "missed, with an error in a change of 0.41 eV, against a bar of 0.30 and 0.82 for predicting no change", "least_change_taken_as_resolved": "0.45 eV"}}}, "warnings": ["Nothing tests how far the two crystals would react in time, or whether this interface could be grown. Other faces, endings or oxygen contents can give very different values."], "substrate": {"formula": "FeCo", "space_group": "Pm-3m", "lattice_lengths_A": [2.828, 2.828, 2.828], "face": "(110)", "cells_in_the_ending": 1, "outer_planes_before_relaxing": "FeCo, FeCo at 2.0 Å", "on_the_relaxed_bare_face": "each element's outermost atom lies at a depth of 0.0 Å for Fe and 0.1 Å for Co", "bare_work_function_eV": 5.01}, "film": {"formula": "Ti2AlN", "space_group": "P6_3/mmc", "lattice_lengths_A": [2.975, 2.975, 13.605], "face": "(0001)", "cells_in_the_ending": 1, "outer_planes_before_relaxing": "Ti, N at 1.2 Å, Ti at 2.3 Å", "on_the_relaxed_bare_face": "each element's outermost atom lies at a depth of 0.0 Å for Ti, 1.1 Å for N and 4.6 Å for Al", "note": "The lattice lengths are the unstrained crystal's, and the bare levels the strained film's.", "bare_work_function_eV": 4.88}, "fit": "6 cells of Ti₂AlN(0001) on 4 of FeCo(110), with [11-20] along [001], in 45.2 Å² and 96 atoms; the film is strained by +3.5% and −5.0% in the plane and +0.6% along its normal", "values": {"work_of_separation_J_per_m2": 5.22, "shortest_distance_across_A": 2.46, "contact_potential_eV": -0.13}, "standard_errors": {}, "definitions": {"work_of_separation_J_per_m2": "The energy to part the interface into two relaxed slabs, with the film still strained.", "shortest_distance_across_A": "The shortest distance between an atom of the substrate and one of the film.", "contact_potential_eV": "The film's work function less the substrate's, on the bare faces that join."}, "search": ["the learned potential PET-MAD, with D3's dispersion, relaxed 32 placings of 2 pairs of endings, and has a work of separation of 5.97 J/m² for this one", "FeCo ends, before relaxing and in one cell of its face, in FeCo, FeCo at 2.0 Å", "Ti₂AlN ends, before relaxing and in one cell of its face, in Ti, N at 1.2 Å, Ti at 2.3 Å", "the potential has no spin, and was given Cr in place of Fe and Ni in place of Co", "in the search, ferromagnetic FeCo kept its bulk's structure throughout"], "other_endings": [], "bonding": "shortest distance across 2.46 Å (Ti–Fe, the film's atom first); contacts within 1.17 times their covalent radii and 0.7 Å of both atoms' shortest: Ti–Fe 17.7 per nm² at 2.46–2.88 Å, Ti–Co 26.5 per nm² at 2.49–3.04 Å", "structure": {"cell_A": [[2.828, 0.0, 0.0], [0.0, 15.997, 0.0], [0.0, 0.0, 38.4]], "symbols": "Fe Co Fe Co Fe Co Fe Co Fe Co Fe Co Fe Co Fe Co Fe Co Fe Co Fe Co Fe Co Fe Co Fe Co Fe Co Fe Co Fe Co Fe Co Fe Co Fe Co Fe Co Fe Co Fe Co Fe Co Al Ti N Ti Al Ti N Ti Al Ti N Ti Al Ti N Ti Al Ti N Ti Al Ti N Ti Al Ti N Ti Al Ti N Ti Al Ti N Ti Al Ti N Ti Al Ti N Ti Al Ti N Ti", "substrate_atoms": 48, "positions_from_the_learned_potential_A": [[0.0, 2.0, 7.43], [1.41, 0.0, 7.43], [0.0, 0.0, 9.43], [1.41, 2.0, 9.43], [0.0, 2.0, 11.43], [1.41, 0.0, 11.43], [0.0, 0.0, 13.43], [1.41, 2.0, 13.43], [0.0, 2.0, 15.43], [1.41, 0.0, 15.43], [0.0, 0.0, 17.43], [1.41, 2.0, 17.43], [0.0, 6.0, 7.43], [1.41, 4.0, 7.43], [0.0, 4.0, 9.43], [1.41, 6.0, 9.43], [0.0, 6.0, 11.43], [1.41, 4.0, 11.43], [0.0, 4.0, 13.43], [1.41, 6.0, 13.43], [0.0, 6.0, 15.43], [1.41, 4.0, 15.43], [0.0, 4.0, 17.43], [1.41, 6.0, 17.43], [0.0, 10.0, 7.43], [1.41, 8.0, 7.43], [0.0, 8.0, 9.43], [1.41, 10.0, 9.43], [0.0, 10.0, 11.43], [1.41, 8.0, 11.43], [0.0, 8.0, 13.43], [1.41, 10.0, 13.43], [0.0, 10.0, 15.43], [1.41, 8.0, 15.43], [0.0, 8.0, 17.43], [1.41, 10.0, 17.43], [0.0, 14.0, 7.43], [1.41, 12.0, 7.43], [0.0, 12.0, 9.43], [1.41, 14.0, 9.43], [0.0, 14.0, 11.43], [1.41, 12.0, 11.43], [0.0, 12.0, 13.43], [1.41, 14.0, 13.43], [0.0, 14.0, 15.43], [1.41, 12.0, 15.43], [0.0, 12.0, 17.43], [1.41, 14.0, 17.43], [0.71, 7.06, 30.97], [2.12, 8.0, 28.73], [0.7, 8.9, 27.56], [0.7, 7.13, 26.39], [2.11, 8.05, 24.18], [0.65, 7.12, 21.95], [0.59, 8.9, 20.8], [1.96, 7.98, 19.61], [2.12, 4.39, 30.97], [0.7, 5.33, 28.73], [2.11, 6.23, 27.56], [2.11, 4.47, 26.39], [0.7, 5.39, 24.18], [2.13, 4.47, 21.96], [2.07, 6.22, 20.78], [0.65, 5.3, 19.6], [0.71, 1.72, 30.97], [2.12, 2.66, 28.73], [0.7, 3.57, 27.56], [0.7, 1.8, 26.39], [2.11, 2.72, 24.18], [0.78, 1.8, 21.96], [0.74, 3.55, 20.81], [2.19, 2.68, 19.61], [2.12, 15.05, 30.97], [0.7, 15.99, 28.73], [2.11, 0.9, 27.56], [2.11, 15.13, 26.39], [0.7, 0.05, 24.18], [2.16, 15.12, 21.95], [2.22, 0.9, 20.8], [0.85, 15.98, 19.62], [0.71, 12.39, 30.97], [2.12, 13.33, 28.73], [0.7, 14.23, 27.56], [0.7, 12.47, 26.39], [2.11, 13.38, 24.18], [0.68, 12.46, 21.96], [0.75, 14.21, 20.79], [2.16, 13.29, 19.61], [2.12, 9.72, 30.97], [0.7, 10.66, 28.73], [2.11, 11.56, 27.56], [2.11, 9.8, 26.39], [0.7, 10.72, 24.18], [2.04, 9.79, 21.96], [2.07, 11.55, 20.81], [0.63, 10.68, 19.61]], "relaxed_positions_A": [[0.0, 2.0, 7.43], [1.41, 0.0, 7.43], [0.0, 0.0, 9.43], [1.41, 2.0, 9.43], [0.0, 2.0, 11.43], [1.41, 0.0, 11.43], [-0.03, -0.0, 13.43], [1.38, 2.0, 13.42], [-0.08, 1.99, 15.44], [1.32, 0.0, 15.4], [-0.21, -0.0, 17.43], [1.23, 1.98, 17.43], [0.0, 6.0, 7.43], [1.41, 4.0, 7.43], [0.0, 4.0, 9.43], [1.41, 6.0, 9.43], [0.0, 6.0, 11.43], [1.41, 4.0, 11.43], [-0.01, 4.0, 13.44], [1.44, 6.0, 13.42], [0.06, 6.0, 15.43], [1.4, 4.0, 15.43], [-0.04, 4.0, 17.46], [1.55, 6.01, 17.41], [0.0, 10.0, 7.43], [1.41, 8.0, 7.43], [0.0, 8.0, 9.43], [1.41, 10.0, 9.43], [0.0, 10.0, 11.43], [1.41, 8.0, 11.43], [0.03, 8.0, 13.43], [1.44, 10.0, 13.43], [0.08, 9.99, 15.44], [1.51, 8.0, 15.4], [0.21, 7.99, 17.43], [1.6, 9.98, 17.43], [0.0, 14.0, 7.43], [1.41, 12.0, 7.43], [0.0, 12.0, 9.43], [1.41, 14.0, 9.43], [0.0, 14.0, 11.43], [1.41, 12.0, 11.43], [0.01, 12.0, 13.44], [1.39, 13.99, 13.42], [-0.06, 14.0, 15.43], [1.43, 11.99, 15.43], [0.04, 12.0, 17.46], [1.28, 14.01, 17.41], [0.71, 7.08, 31.03], [2.12, 8.02, 28.8], [0.7, 8.92, 27.62], [0.7, 7.15, 26.45], [2.12, 8.07, 24.24], [0.67, 7.12, 22.0], [0.62, 8.89, 20.84], [2.01, 7.99, 19.67], [2.13, 4.41, 31.03], [0.71, 5.35, 28.8], [2.12, 6.25, 27.62], [2.12, 4.49, 26.45], [0.7, 5.41, 24.24], [2.13, 4.45, 21.98], [2.08, 6.22, 20.83], [0.66, 5.33, 19.64], [0.71, 1.74, 31.03], [2.12, 2.68, 28.8], [0.7, 3.59, 27.62], [0.7, 1.82, 26.45], [2.12, 2.74, 24.24], [0.76, 1.79, 22.0], [0.74, 3.55, 20.82], [2.18, 2.64, 19.64], [2.13, 15.08, 31.03], [0.71, 16.02, 28.8], [2.12, 0.92, 27.62], [2.12, 15.15, 26.45], [0.7, 0.07, 24.24], [2.15, 15.11, 22.0], [2.2, 0.9, 20.84], [0.81, 15.98, 19.67], [0.71, 12.41, 31.03], [2.12, 13.35, 28.8], [0.7, 14.25, 27.62], [0.7, 12.49, 26.45], [2.12, 13.41, 24.24], [0.69, 12.45, 21.99], [0.74, 14.22, 20.83], [2.16, 13.33, 19.64], [2.13, 9.74, 31.03], [0.71, 10.68, 28.8], [2.12, 11.59, 27.62], [2.12, 9.82, 26.45], [0.7, 10.74, 24.24], [2.06, 9.79, 22.0], [2.08, 11.55, 20.82], [0.64, 10.64, 19.64]], "largest_force_eV_per_A": 0.045}, "run_times": ["structure search with the learned potential PET-MAD and D3 (96 atoms): 128 s on 16 vCPUs (AMD EPYC).", "r²SCAN+rVV10 relaxation of a slab in our DFT code, 3 runs (48 to 96 atoms): 83 to 2,786 s each on 16 vCPUs (AMD EPYC, Intel Xeon).", "r²SCAN+rVV10 single point of a slab in our DFT code (96 atoms): 7,831 s on 16 vCPUs (Intel Xeon).", "r²SCAN+rVV10 single point of a slab in our DFT code, 2 runs (48 atoms): 22 to 53 s each on 16 vCPUs (Intel Xeon)."]}